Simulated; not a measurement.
{"formula": "Po", "space_group": "Pm-3m", "property": "surface energy and work function", "of": {"face": "(2 1 0)", "termination": "Po, with Po at 1.48 Å beneath it as cut"}, "method": {"name": "r²SCAN+rVV10 on a slab", "program": "dft", "known_error": "In our r²SCAN tests, work functions were 0.2 eV too low on average and up to 0.7 (37 faces of 16 crystals), and five elements' mean surface energies within 21% of measurement; compounds' are untested."}, "notes": ["The surface stress is rough: in our test on one face of a metal, it went from 0.8 to 1.9 N/m with the mesh and the thickness.", "The cut breaks 12.2 Po–Po (3.32 Å) bonds per nm², for the two new faces together.", "The values leave out spin–orbit coupling.", "The remaining notes are on the crystal's structure and ground state.", "A real form can lie above another if it is made at high pressure or temperature. DFT can also misrank two forms, as r²SCAN puts rutile above anatase, and hcp Co above bcc."], "caution": "Some of these results are doubtful; see the notes after them.", "values": {"surface_energy_J_per_m2": 0.39, "work_function_eV": 4.49, "tensile_surface_stress_averaged_over_directions_N_per_m": 0.5, "outer_atoms_move_out_from_slab_middle_A": {"Po": -0.15}}, "structure": {"cell": {"a": 3.316}, "sites": [["Po", "1a", 0, 0, 0]], "relaxed_in": "r²SCAN+rVV10", "starting_structure": "a measured one from the Crystallography Open Database", "slab": {"atoms": 10, "thickness_A": 14.8, "surface_cell": {"a": 3.32, "b": 7.42, "gamma": 90.0}}}, "ground_state": {"method": "r²SCAN+rVV10", "program": "dft", "energy_above_hull_meV_per_atom": 24, "magnetic_order": "none"}, "notes_on_the_results": {"notes": ["The atoms of so soft a crystal can stay where the learned potential left them, with forces under the limit, so the outer atoms' moves are unsure.", "The slab is bare and stoichiometric. A learned potential (PET-MAD) chose its cut and starting positions, from which r²SCAN+rVV10 relaxed it, with its middle held. A reconstruction may have been missed, and no other thickness was tried.", "Another cut of this face gives 0.41 J/m².", "The remaining notes are on the crystal's structure and ground state.", "The crystal lies 24 meV per atom above another structure of this formula, one built by analogy with a form of Te, in space group P3_221."]}, "run_times": {"this_property": ["The learned potential PET-MAD, screening and relaxations of candidate slabs, 3 runs (at most 112 atoms): from 22 s (1 face) to 56 s (7 faces) on 16 vCPUs (AMD EPYC), summing to 1.7 min.", "r²SCAN+rVV10 relaxation in a fixed cell (5 atoms, 121 k-points, cell with vacuum, 3 steps): 88 s on 4 vCPUs (Intel Xeon Platinum 8259CL).", "r²SCAN+rVV10 relaxation in a fixed cell, 4 runs (cell with vacuum): from 51 s (7 atoms, 88 k-points, 4 steps) to 8.2 min (20 atoms, 33 k-points, 5 steps) on 16 vCPUs (Intel Xeon), summing to 19 min.", "r²SCAN+rVV10 single point, 5 runs: from 7 s (5 atoms, 289 k-points, cell with vacuum) to 2.3 min (20 atoms, 68 k-points, cell with vacuum) on 16 vCPUs (Intel Xeon), summing to 5.5 min.", "r²SCAN+rVV10 single point, 5 runs: from 4 s (1 atom, 5,780 k-points) to 83 s (7 atoms, 204 k-points, cell with vacuum) on 4 vCPUs, summing to 3.2 min.", "Together these used 7.2 vCPU-hours.", "These runs were for 5 cuts of its faces together."]}}